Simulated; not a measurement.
{"formula": "CsMgPO4", "space_group": "P2_1/c", "property": "shifts of the vibrations at Γ with pressure", "method": {"name": "harmonic modes at Γ, from force constants by perturbation theory in r²SCAN, in cells with 2% less and more volume, with the shape and atoms relaxed", "program": "The DFT code, with our own scripts for the modes and their slopes", "known_error": "In our tests on 14 insulators without moments, half of 62 measured slopes, all under 10 cm⁻¹ per GPa, were met within 0.4, and nine in ten within 1.1."}, "notes": ["A Grüneisen parameter is −d ln ν/d ln V, and a slope is that times the frequency over the bulk modulus, both at zero pressure and 0 K.", "Under 50 cm⁻¹ neither a Grüneisen parameter nor a slope counts as a value, since a small error in the forces can change them much.", "In our tests, two codes' Grüneisen parameters differed by up to 0.15 for lines above 170 cm⁻¹, and mostly by up to 0.4 for those from 90 to 150, and none under 90 was compared. For a line near 90 cm⁻¹ that pressure softens fast, they were −5.9 and −4.4.", "Polar modes are taken at their transverse frequencies.", "The cell's angles change too, so the axes' changes needn't add up to the volume's.", "The remaining notes are on the crystal's structure and ground state.", "The gap in r²SCAN is typically 20 to 30% too narrow, by our tests."], "values": {"highest_mode_slope_cm-1_per_GPa": 7.1, "highest_mode_gruneisen_parameter": 0.24, "least_gruneisen_parameter_of_modes_from_50_cm-1": -0.2, "modes": [{"frequency_cm-1": 32, "symmetry": "Bg", "allowed_in": "Raman", "gruneisen_parameter": null, "slope_cm-1_per_GPa": null, "kinetic_energy_and_motion": "O 69%, Cs 24%; turns PO₄ groups"}, {"frequency_cm-1": 32, "symmetry": "Ag", "allowed_in": "Raman", "gruneisen_parameter": null, "slope_cm-1_per_GPa": null, "kinetic_energy_and_motion": "Cs 46%, O 38%"}, {"frequency_cm-1": 44, "symmetry": "Au", "allowed_in": "infrared", "gruneisen_parameter": null, "slope_cm-1_per_GPa": null, "kinetic_energy_and_motion": "O 57%, Cs 19%"}, {"frequency_cm-1": 49, "symmetry": "Au", "allowed_in": "infrared", "gruneisen_parameter": null, "slope_cm-1_per_GPa": null, "kinetic_energy_and_motion": "Cs 98%"}, {"frequency_cm-1": 49, "symmetry": "Ag", "allowed_in": "Raman", "gruneisen_parameter": null, "slope_cm-1_per_GPa": null, "kinetic_energy_and_motion": "Cs 88%"}, {"frequency_cm-1": 50, "symmetry": "Au", "allowed_in": "infrared", "gruneisen_parameter": null, "slope_cm-1_per_GPa": null, "kinetic_energy_and_motion": "Cs 99%"}, {"frequency_cm-1": 51, "symmetry": "Bg", "allowed_in": "Raman", "gruneisen_parameter": 3.1, "slope_cm-1_per_GPa": 4.0, "kinetic_energy_and_motion": "Cs 89%"}, {"frequency_cm-1": 52, "symmetry": "Ag", "allowed_in": "Raman", "gruneisen_parameter": 4.9, "slope_cm-1_per_GPa": 6.5, "kinetic_energy_and_motion": "Cs 97%"}, {"frequency_cm-1": 59, "symmetry": "Bu", "allowed_in": "infrared", "gruneisen_parameter": 0.9, "slope_cm-1_per_GPa": 1.4, "kinetic_energy_and_motion": "Cs 76%, O 15%"}, {"frequency_cm-1": 61, "symmetry": "Bg", "allowed_in": "Raman", "gruneisen_parameter": 3.3, "slope_cm-1_per_GPa": 5.2, "kinetic_energy_and_motion": "Cs 94%"}, {"frequency_cm-1": 62, "symmetry": "Bu", "allowed_in": "infrared", "gruneisen_parameter": 0.1, "slope_cm-1_per_GPa": 0.2, "kinetic_energy_and_motion": "O 59%, Cs 32%"}, {"frequency_cm-1": 64, "symmetry": "Bg", "allowed_in": "Raman", "gruneisen_parameter": 0.4, "slope_cm-1_per_GPa": 0.7, "kinetic_energy_and_motion": "Cs 76%, O 21%"}, {"frequency_cm-1": 66, "symmetry": "Ag", "allowed_in": "Raman", "gruneisen_parameter": 4.0, "slope_cm-1_per_GPa": 6.7, "kinetic_energy_and_motion": "Cs 56%, O 31%"}, {"frequency_cm-1": 73, "symmetry": "Bu", "allowed_in": "infrared", "gruneisen_parameter": 3.7, "slope_cm-1_per_GPa": 7.0, "kinetic_energy_and_motion": "Cs 46%, O 34%"}, {"frequency_cm-1": 85, "symmetry": "Bu", "allowed_in": "infrared", "gruneisen_parameter": 0.5, "slope_cm-1_per_GPa": 1.1, "kinetic_energy_and_motion": "O 64%, Cs 24%"}, {"frequency_cm-1": 89, "symmetry": "Au", "allowed_in": "infrared", "gruneisen_parameter": 3.2, "slope_cm-1_per_GPa": 7.3, "kinetic_energy_and_motion": "O 46%, Cs 27%, P 17%; shifts PO₄ groups"}, {"frequency_cm-1": 95, "symmetry": "Ag", "allowed_in": "Raman", "gruneisen_parameter": 1.2, "slope_cm-1_per_GPa": 3.0, "kinetic_energy_and_motion": "O 52%, Mg 24%, P 19%; shifts PO₄ groups"}, {"frequency_cm-1": 101, "symmetry": "Bg", "allowed_in": "Raman", "gruneisen_parameter": 2.2, "slope_cm-1_per_GPa": 5.8, "kinetic_energy_and_motion": "O 67%"}, {"frequency_cm-1": 104, "symmetry": "Ag", "allowed_in": "Raman", "gruneisen_parameter": 1.2, "slope_cm-1_per_GPa": 3.1, "kinetic_energy_and_motion": "O 87%; turns PO₄ groups"}, {"frequency_cm-1": 111, "symmetry": "Au", "allowed_in": "infrared", "gruneisen_parameter": 0.0, "slope_cm-1_per_GPa": 0.0, "kinetic_energy_and_motion": "O 91%; turns PO₄ groups"}, {"frequency_cm-1": 118, "symmetry": "Bu", "allowed_in": "infrared", "gruneisen_parameter": -0.2, "slope_cm-1_per_GPa": -0.6, "kinetic_energy_and_motion": "O 68%, P 18%; shifts PO₄ groups"}, {"frequency_cm-1": 122, "symmetry": "Ag", "allowed_in": "Raman", "gruneisen_parameter": 2.5, "slope_cm-1_per_GPa": 7.8, "kinetic_energy_and_motion": "O 84%; turns PO₄ groups"}, {"frequency_cm-1": 125, "symmetry": "Bg", "allowed_in": "Raman", "gruneisen_parameter": 2.9, "slope_cm-1_per_GPa": 9.3, "kinetic_energy_and_motion": "O 87%; turns PO₄ groups"}, {"frequency_cm-1": 138, "symmetry": "Ag", "allowed_in": "Raman", "gruneisen_parameter": 1.0, "slope_cm-1_per_GPa": 3.6, "kinetic_energy_and_motion": "O 71%, P 17%"}, {"frequency_cm-1": 146, "symmetry": "Bu", "allowed_in": "infrared", "gruneisen_parameter": 2.4, "slope_cm-1_per_GPa": 8.8, "kinetic_energy_and_motion": "O 84%; turns PO₄ groups"}, {"frequency_cm-1": 150, "symmetry": "Bu", "allowed_in": "infrared", "gruneisen_parameter": -0.1, "slope_cm-1_per_GPa": -0.4, "kinetic_energy_and_motion": "O 84%; turns PO₄ groups"}, {"frequency_cm-1": 152, "symmetry": "Au", "allowed_in": "infrared", "gruneisen_parameter": -0.1, "slope_cm-1_per_GPa": -0.2, "kinetic_energy_and_motion": "O 87%; turns PO₄ groups"}, {"frequency_cm-1": 171, "symmetry": "Bg", "allowed_in": "Raman", "gruneisen_parameter": 0.17, "slope_cm-1_per_GPa": 0.7, "kinetic_energy_and_motion": "O 72%"}, {"frequency_cm-1": 181, "symmetry": "Bg", "allowed_in": "Raman", "gruneisen_parameter": 0.22, "slope_cm-1_per_GPa": 1.0, "kinetic_energy_and_motion": "O 63%, P 30%; shifts PO₄ groups"}, {"frequency_cm-1": 184, "symmetry": "Au", "allowed_in": "infrared", "gruneisen_parameter": 0.22, "slope_cm-1_per_GPa": 1.0, "kinetic_energy_and_motion": "O 85%; turns PO₄ groups"}, {"frequency_cm-1": 202, "symmetry": "Ag", "allowed_in": "Raman", "gruneisen_parameter": 2.11, "slope_cm-1_per_GPa": 10.9, "kinetic_energy_and_motion": "O 79%, P 16%"}, {"frequency_cm-1": 221, "symmetry": "Au", "allowed_in": "infrared", "gruneisen_parameter": 0.5, "slope_cm-1_per_GPa": 2.8, "kinetic_energy_and_motion": "O 65%, P 30%; shifts PO₄ groups"}, {"frequency_cm-1": 265, "symmetry": "Bg", "allowed_in": "Raman", "gruneisen_parameter": 0.45, "slope_cm-1_per_GPa": 3.0, "kinetic_energy_and_motion": "O 67%, P 31%; shifts PO₄ groups"}, {"frequency_cm-1": 336, "symmetry": "Au", "allowed_in": "infrared", "gruneisen_parameter": 0.23, "slope_cm-1_per_GPa": 2.0, "kinetic_energy_and_motion": "O 58%, Mg 42%"}, {"frequency_cm-1": 342, "symmetry": "Bg", "allowed_in": "Raman", "gruneisen_parameter": 0.21, "slope_cm-1_per_GPa": 1.9, "kinetic_energy_and_motion": "Mg 76%, O 24%"}, {"frequency_cm-1": 348, "symmetry": "Ag", "allowed_in": "Raman", "gruneisen_parameter": 0.03, "slope_cm-1_per_GPa": 0.3, "kinetic_energy_and_motion": "Mg 68%, O 32%"}, {"frequency_cm-1": 350, "symmetry": "Bg", "allowed_in": "Raman", "gruneisen_parameter": 0.34, "slope_cm-1_per_GPa": 3.1, "kinetic_energy_and_motion": "O 61%, Mg 39%"}, {"frequency_cm-1": 350, "symmetry": "Bu", "allowed_in": "infrared", "gruneisen_parameter": 0.25, "slope_cm-1_per_GPa": 2.3, "kinetic_energy_and_motion": "O 53%, Mg 46%"}, {"frequency_cm-1": 360, "symmetry": "Ag", "allowed_in": "Raman", "gruneisen_parameter": 0.11, "slope_cm-1_per_GPa": 1.1, "kinetic_energy_and_motion": "O 55%, Mg 43%"}, {"frequency_cm-1": 361, "symmetry": "Au", "allowed_in": "infrared", "gruneisen_parameter": 0.64, "slope_cm-1_per_GPa": 6.0, "kinetic_energy_and_motion": "Mg 52%, O 47%"}, {"frequency_cm-1": 376, "symmetry": "Bu", "allowed_in": "infrared", "gruneisen_parameter": 0.33, "slope_cm-1_per_GPa": 3.2, "kinetic_energy_and_motion": "O 76%, Mg 23%; bends PO₄ groups"}, {"frequency_cm-1": 384, "symmetry": "Bg", "allowed_in": "Raman", "gruneisen_parameter": 0.8, "slope_cm-1_per_GPa": 7.9, "kinetic_energy_and_motion": "Mg 67%, O 31%"}, {"frequency_cm-1": 387, "symmetry": "Ag", "allowed_in": "Raman", "gruneisen_parameter": 0.37, "slope_cm-1_per_GPa": 3.7, "kinetic_energy_and_motion": "O 72%, Mg 28%; bends PO₄ groups"}, {"frequency_cm-1": 387, "symmetry": "Au", "allowed_in": "infrared", "gruneisen_parameter": 0.26, "slope_cm-1_per_GPa": 2.6, "kinetic_energy_and_motion": "O 68%, Mg 30%; bends PO₄ groups"}, {"frequency_cm-1": 391, "symmetry": "Bu", "allowed_in": "infrared", "gruneisen_parameter": 0.67, "slope_cm-1_per_GPa": 6.8, "kinetic_energy_and_motion": "Mg 62%, O 37%"}, {"frequency_cm-1": 417, "symmetry": "Bg", "allowed_in": "Raman", "gruneisen_parameter": 0.22, "slope_cm-1_per_GPa": 2.3, "kinetic_energy_and_motion": "O 84%; bends PO₄ groups"}, {"frequency_cm-1": 427, "symmetry": "Ag", "allowed_in": "Raman", "gruneisen_parameter": 0.51, "slope_cm-1_per_GPa": 5.5, "kinetic_energy_and_motion": "O 64%, Mg 31%"}, {"frequency_cm-1": 445, "symmetry": "Au", "allowed_in": "infrared", "gruneisen_parameter": 0.46, "slope_cm-1_per_GPa": 5.3, "kinetic_energy_and_motion": "Mg 63%, O 30%; stretches Mg–O"}, {"frequency_cm-1": 454, "symmetry": "Bu", "allowed_in": "infrared", "gruneisen_parameter": 0.47, "slope_cm-1_per_GPa": 5.5, "kinetic_energy_and_motion": "O 52%, Mg 43%"}, {"frequency_cm-1": 456, "symmetry": "Au", "allowed_in": "infrared", "gruneisen_parameter": 0.62, "slope_cm-1_per_GPa": 7.3, "kinetic_energy_and_motion": "O 78%, Mg 18%; bends PO₄ groups"}, {"frequency_cm-1": 463, "symmetry": "Bu", "allowed_in": "infrared", "gruneisen_parameter": 0.5, "slope_cm-1_per_GPa": 5.9, "kinetic_energy_and_motion": "O 73%, Mg 24%; bends PO₄ groups"}, {"frequency_cm-1": 470, "symmetry": "Bg", "allowed_in": "Raman", "gruneisen_parameter": 0.65, "slope_cm-1_per_GPa": 7.9, "kinetic_energy_and_motion": "O 81%, Mg 16%; bends PO₄ groups"}, {"frequency_cm-1": 471, "symmetry": "Ag", "allowed_in": "Raman", "gruneisen_parameter": 0.66, "slope_cm-1_per_GPa": 8.0, "kinetic_energy_and_motion": "O 80%, Mg 18%; bends PO₄ groups"}, {"frequency_cm-1": 581, "symmetry": "Bu", "allowed_in": "infrared", "gruneisen_parameter": 0.23, "slope_cm-1_per_GPa": 3.4, "kinetic_energy_and_motion": "O 53%, P 29%, Mg 18%; bends PO₄ groups"}, {"frequency_cm-1": 584, "symmetry": "Ag", "allowed_in": "Raman", "gruneisen_parameter": 0.22, "slope_cm-1_per_GPa": 3.3, "kinetic_energy_and_motion": "O 54%, P 29%, Mg 17%; bends PO₄ groups"}, {"frequency_cm-1": 584, "symmetry": "Bg", "allowed_in": "Raman", "gruneisen_parameter": 0.29, "slope_cm-1_per_GPa": 4.3, "kinetic_energy_and_motion": "O 63%, P 30%; bends PO₄ groups"}, {"frequency_cm-1": 586, "symmetry": "Au", "allowed_in": "infrared", "gruneisen_parameter": 0.28, "slope_cm-1_per_GPa": 4.2, "kinetic_energy_and_motion": "O 55%, P 29%, Mg 16%; bends PO₄ groups"}, {"frequency_cm-1": 588, "symmetry": "Bg", "allowed_in": "Raman", "gruneisen_parameter": 0.24, "slope_cm-1_per_GPa": 3.7, "kinetic_energy_and_motion": "O 54%, P 27%, Mg 18%; bends PO₄ groups"}, {"frequency_cm-1": 592, "symmetry": "Bu", "allowed_in": "infrared", "gruneisen_parameter": 0.32, "slope_cm-1_per_GPa": 4.9, "kinetic_energy_and_motion": "O 53%, P 36%; bends PO₄ groups"}, {"frequency_cm-1": 597, "symmetry": "Au", "allowed_in": "infrared", "gruneisen_parameter": 0.26, "slope_cm-1_per_GPa": 4.0, "kinetic_energy_and_motion": "O 68%, P 26%; bends PO₄ groups"}, {"frequency_cm-1": 601, "symmetry": "Ag", "allowed_in": "Raman", "gruneisen_parameter": 0.38, "slope_cm-1_per_GPa": 5.9, "kinetic_energy_and_motion": "O 52%, P 33%, Mg 16%; bends PO₄ groups"}, {"frequency_cm-1": 614, "symmetry": "Bu", "allowed_in": "infrared", "gruneisen_parameter": 0.29, "slope_cm-1_per_GPa": 4.5, "kinetic_energy_and_motion": "O 62%, P 31%; bends PO₄ groups"}, {"frequency_cm-1": 622, "symmetry": "Au", "allowed_in": "infrared", "gruneisen_parameter": 0.38, "slope_cm-1_per_GPa": 6.1, "kinetic_energy_and_motion": "O 56%, P 32%; bends PO₄ groups"}, {"frequency_cm-1": 651, "symmetry": "Ag", "allowed_in": "Raman", "gruneisen_parameter": 0.35, "slope_cm-1_per_GPa": 5.8, "kinetic_energy_and_motion": "O 57%, P 26%, Mg 17%; bends PO₄ groups"}, {"frequency_cm-1": 669, "symmetry": "Bg", "allowed_in": "Raman", "gruneisen_parameter": 0.37, "slope_cm-1_per_GPa": 6.3, "kinetic_energy_and_motion": "O 61%, P 22%, Mg 18%; bends PO₄ groups"}, {"frequency_cm-1": 1006, "symmetry": "Ag", "allowed_in": "Raman", "gruneisen_parameter": 0.19, "slope_cm-1_per_GPa": 5.0, "kinetic_energy_and_motion": "O 93%; stretches P–O"}, {"frequency_cm-1": 1011, "symmetry": "Bu", "allowed_in": "infrared", "gruneisen_parameter": 0.2, "slope_cm-1_per_GPa": 5.1, "kinetic_energy_and_motion": "O 90%; stretches P–O"}, {"frequency_cm-1": 1015, "symmetry": "Bg", "allowed_in": "Raman", "gruneisen_parameter": 0.21, "slope_cm-1_per_GPa": 5.5, "kinetic_energy_and_motion": "O 93%; stretches P–O"}, {"frequency_cm-1": 1017, "symmetry": "Au", "allowed_in": "infrared", "gruneisen_parameter": 0.2, "slope_cm-1_per_GPa": 5.3, "kinetic_energy_and_motion": "O 91%; stretches P–O"}, {"frequency_cm-1": 1031, "symmetry": "Bu", "allowed_in": "infrared", "gruneisen_parameter": 0.25, "slope_cm-1_per_GPa": 6.5, "kinetic_energy_and_motion": "O 59%, P 41%; stretches P–O antisymmetrically"}, {"frequency_cm-1": 1034, "symmetry": "Ag", "allowed_in": "Raman", "gruneisen_parameter": 0.26, "slope_cm-1_per_GPa": 6.9, "kinetic_energy_and_motion": "O 59%, P 41%; stretches P–O antisymmetrically"}, {"frequency_cm-1": 1035, "symmetry": "Bg", "allowed_in": "Raman", "gruneisen_parameter": 0.25, "slope_cm-1_per_GPa": 6.8, "kinetic_energy_and_motion": "O 59%, P 40%; stretches P–O antisymmetrically"}, {"frequency_cm-1": 1038, "symmetry": "Au", "allowed_in": "infrared", "gruneisen_parameter": 0.26, "slope_cm-1_per_GPa": 6.9, "kinetic_energy_and_motion": "O 61%, P 39%; stretches P–O antisymmetrically"}, {"frequency_cm-1": 1066, "symmetry": "Bu", "allowed_in": "infrared", "gruneisen_parameter": 0.28, "slope_cm-1_per_GPa": 7.7, "kinetic_energy_and_motion": "O 68%, P 31%; stretches P–O antisymmetrically"}, {"frequency_cm-1": 1068, "symmetry": "Ag", "allowed_in": "Raman", "gruneisen_parameter": 0.28, "slope_cm-1_per_GPa": 7.8, "kinetic_energy_and_motion": "O 67%, P 33%; stretches P–O antisymmetrically"}, {"frequency_cm-1": 1081, "symmetry": "Au", "allowed_in": "infrared", "gruneisen_parameter": 0.33, "slope_cm-1_per_GPa": 9.0, "kinetic_energy_and_motion": "O 65%, P 35%; stretches P–O antisymmetrically"}, {"frequency_cm-1": 1099, "symmetry": "Ag", "allowed_in": "Raman", "gruneisen_parameter": 0.33, "slope_cm-1_per_GPa": 9.3, "kinetic_energy_and_motion": "O 65%, P 35%; stretches P–O antisymmetrically"}, {"frequency_cm-1": 1099, "symmetry": "Bg", "allowed_in": "Raman", "gruneisen_parameter": 0.31, "slope_cm-1_per_GPa": 8.8, "kinetic_energy_and_motion": "O 65%, P 35%; stretches P–O antisymmetrically"}, {"frequency_cm-1": 1137, "symmetry": "Bu", "allowed_in": "infrared", "gruneisen_parameter": 0.21, "slope_cm-1_per_GPa": 6.1, "kinetic_energy_and_motion": "O 66%, P 34%; stretches P–O antisymmetrically"}, {"frequency_cm-1": 1141, "symmetry": "Au", "allowed_in": "infrared", "gruneisen_parameter": 0.18, "slope_cm-1_per_GPa": 5.4, "kinetic_energy_and_motion": "O 65%, P 35%; stretches P–O antisymmetrically"}, {"frequency_cm-1": 1145, "symmetry": "Bg", "allowed_in": "Raman", "gruneisen_parameter": 0.24, "slope_cm-1_per_GPa": 7.1, "kinetic_energy_and_motion": "O 63%, P 37%; stretches P–O antisymmetrically"}], "bulk_modulus_GPa": 39, "percent_change_of_axes_for_1_percent_of_volume": {"a": 0.15, "b": 0.62, "c": 0.25}}, "structure": {"cell": {"a": 5.52, "b": 9.015, "c": 11.031, "beta": 119.34}, "sites": [["Cs", "4e", 0.0448, 0.0027, 0.2922], ["Mg", "4e", 0.3381, 0.6799, 0.5815], ["P", "4e", 0.3272, 0.2011, 0.0852], ["O", "4e", 0.0314, 0.2424, 0.4846], ["O", "4e", 0.3328, 0.0314, 0.0857], ["O", "4e", 0.4132, 0.2423, 0.732], ["O", "4e", 0.4716, 0.7385, 0.9625]], "relaxed_in": "r²SCAN", "starting_structure": "a measured one from the Crystallography Open Database"}, "ground_state": {"method": "r²SCAN", "program": "dft", "energy_above_hull_meV_per_atom": 0, "magnetic_order": "none"}, "notes_on_the_results": {"notes": ["The line at 32 cm⁻¹ moves too unevenly on the two sides to have a single slope. Squeezing and stretching give Grüneisen parameters of 7.78 and −2.67. Any other figure for such a line is the mean of the two sides', and counts as no value.", "A separate calculation of its harmonic spectrum, by frozen waves, found no imaginary mode at its own wavevectors."]}, "run_times": {"this_property": ["r²SCAN relaxation in a fixed cell, 7 runs (28 atoms, 90 k-points): from 20 s (2 steps) to 37 s (6 steps) on 16 vCPUs (AMD EPYC), summing to 3.5 min.", "r²SCAN DFPT Γ-point phonons with their ground state, 3 runs (28 atoms, 24 k-points): 53 s to 1.8 min each on 16 vCPUs (Intel Xeon), summing to 4.3 min.", "Together these used 2.1 vCPU-hours."]}}